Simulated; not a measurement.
{"property": "binding of a point defect to a dislocation", "host": "GaAs", "host_structure": "zinc-blende", "dislocation": "30° Shockley partial", "burgers_vector": "1/6⟨112⟩, 2.31 Å long", "line": "⟨110⟩", "glide_plane": "{111}", "core": "As core", "form": "glide set, with its core atoms paired along the line", "defect": "interstitial Ni", "series": ["Interstitials at the 30° Shockley partial (As core) in GaAs, by defect", "Interstitial Ni at the dislocations of GaAs, by dislocation"], "definition": "The defect's energy in the perfect crystal less that at its best place found at the core, each over the same cell without it, so that a positive value means attraction. The defect is defined by the atoms added and removed, and may take any shape. The main value has the Fermi level at the middle of each method's own gap, and on each side the charge that HSE06 makes stable there, among those found. The cores' own bands keep their filling.", "cell": "A periodic cell of 576 atoms, 16.0 Å long along the line, has two straight dislocations of opposite sign, joined by a ribbon of intrinsic stacking fault. Each lies 19 Å from the nearest other, and the cell was strained to cancel its mean stress, except along the line. The two cores are chemically unlike, and can carry opposite charges, which shifts each one's electrostatic potential. One dislocation takes the defect.", "method": "Plane-wave PAW DFT in our DFT code, at 0 K, with no vibrations or spin–orbit coupling. Every run has a cutoff of 330 eV (the middle of its fade, and below the program's default for many elements), with our DFT code's larger frozen core for As, and Gaussian smearing of 0.01 eV. r²SCAN relaxed the structures, at its own lattice. The values in HSE06 and a dielectric-dependent r²SCAN hybrid (8.6% exact exchange, which is 1/ε∞ in r²SCAN) are single points on those. Each supercell's energy follows our DFT code's search for lower electronic states, magnetic ones included. The reference is a perfect supercell of 576 atoms with the same length along the line. Forces are under 0.02 eV/Å, at the k-point (¼, ¼, ¼). Charged cells have Kumagai and Oba's correction, with r²SCAN's static permittivity (a mean of 13.7), and the two cells are aligned by the potential at the atoms farthest from the cores. A charge counts only where our own test finds its carriers bound to the defect, and not spread through the cell or along a core. A carrier that only a hybrid's own relaxation would trap is missed.", "search": "At the core the learned potential PET-OMat made 96 relaxations, from unlike hollows and other places and from random leaps. At each charge of the main search another learned potential relaxed 76 starts. In 160 more in all, the interstitial had changed places with a near atom. DFT relaxed 20 structures: the lowest of those, and at other charges its own lowest and some with a bond opened, and some for their likeness to the crystal's best. The perfect crystal was searched likewise, with 6 in DFT.", "known_errors": "This kind of calculation missed its small check against measurements. In Si, r²SCAN binds neutral O 44% and neutral B 90% more strongly than measured, and neutral Au 53% more weakly, though measurements average over sites. A weaker check of sites, mostly against images of nitride alloys, passed with 9 of 10: in eight cases in GaN, AlN and diamond (four from one experiment) r²SCAN puts the solute on the observed side of the core, as its size alone would, and in GaN it picks the dislocation that gathers more Al, but not the one that gathers more Mg. Binding energies in other hosts, and the charge levels, are unchecked. In 15 repeats, a cell with 1.8 times the atoms changed r²SCAN's binding by 0.025 eV (3%) on average, and by up to 0.08 eV (20%) for a charged dopant in GaAs. In 5, a longer line changed it by 0.016 eV (1%) on average. In 29 random cases, two searches from different seeds, one twice as wide and neither with exchanges of atoms, gave main values within 0.05 eV in 25. For a vacancy and an interstitial in SiC they differed by 0.6 and 0.7 eV (19 and 66%). In 6 cases the energy at some charge differed by over 0.1 eV, so the other charges and the levels are less sure. On 67 bindings in 14 semiconductors, r²SCAN in VASP differed by 0.024 eV (2%) on average, and at most by 0.18 eV (43%), for Cu in InP. That leaves out five in which VASP ended in another spin state, and those in which it gave no value. In 58 tests of r²SCAN, PBEsol and RPBE on small cells, these settings gave forces within 0.5% of those at 600 eV with the default cores.", "doubts": ["A charged defect's binding here includes the electrostatic potential of a charged line, which depends on the distance to the other core, and in a real crystal on its screening."], "charge": {"at_the_core": -1, "in_the_perfect_crystal": 0}, "binding_energy_eV": {"r²SCAN": 0.9, "HSE06": 0.92, "dielectric-dependent r²SCAN hybrid": 0.97}, "agreement": "All find attraction. They span 0.07 eV, or 8% of their mean size.", "by_charge": {"+2": {"r²SCAN at the core": "leaves holes in a band", "r²SCAN in the perfect crystal": "leaves holes in a band"}, "+1": {"r²SCAN at the core": "3 As + 3 Ga at 2.35–2.55 Å, 1.0 μB, and metastable, as freeing carriers to a band gains 0.38 eV", "r²SCAN in the perfect crystal": "3 As + 3 Ga at 2.35–2.50 Å, 1.0 μB"}, "0": {"r²SCAN at the core": "1 Ga + 4 As at 2.24–2.46 Å, 0.0 μB", "r²SCAN in the perfect crystal": "3 As + 3 Ga at 2.39–2.43 Å, 0.0 μB", "binding_eV": {"r²SCAN": 0.65, "HSE06": 0.43}}, "−1": {"r²SCAN at the core": "1 Ga + 4 As at 2.23–2.52 Å, 1.0 μB", "r²SCAN in the perfect crystal": "not calculated"}, "−2": {"r²SCAN at the core": "2 As + 3 Ga at 2.24–2.68 Å, 0.0 μB, but not stable while the clean core is neutral, so the core itself may hold these carriers", "r²SCAN in the perfect crystal": "leaves electrons in a band"}}, "charge_levels": {"about": "Transitions between the charges that count, in eV above the perfect crystal's valence edge, so with no shallow, hydrogen-like ones. HSE06 has only the charges that r²SCAN makes stable in or near its gap, at the core or in the crystal. The core's are given only within the window in which the clean core stays neutral, as judged by the clean array's bands and by opening a bond to trap two carriers.", "r²SCAN": {"crystal's_gap": 0.96, "in_the_perfect_crystal": {"+1/0": 0.17}, "window": [0.1, 0.65], "at_the_core": {"0/−1": 0.22}, "binding_eV_with_the_Fermi_level_at_the_window's_ends": [0.58, 1.08]}, "HSE06": {"crystal's_gap": 1.36, "in_the_perfect_crystal": {"+1/0": 0.6}, "window": [0.12, 0.93], "at_the_core": {"+1/−1": 0.19}, "binding_eV_with_the_Fermi_level_at_the_window's_ends": [0.02, 1.17]}}, "by_place": {"about": "r²SCAN's binding at each unlike place that it relaxed, with the charge 0 there and in the perfect crystal.", "columns": ["x from the core's middle (Å)", "y", "the clean site's volume (% over the crystal's)", "nearest atoms", "binding (eV)"], "rows": [[-2.4, 0.1, 1.7, "1 Ga + 4 As at 2.24–2.46 Å", 0.65], [-0.1, 1.1, 4.4, "3 As + 3 Ga at 2.30–2.61 Å", 0.61], [0.3, -2.2, 0.8, "3 As + 2 Ga at 2.24–2.48 Å", 0.59], [-0.3, 1.1, 4.6, "3 As + 3 Ga at 2.31–2.60 Å", 0.58], [0.3, -0.9, 2.4, "3 As + 3 Ga at 2.26–2.71 Å", 0.49], [-3.6, 1.3, 0.3, "3 As + 4 Ga at 2.31–2.70 Å", 0.41]]}, "structures_in_r²SCAN": {"about": "Of the main states. Atoms are given in Å from the guest, with z along the line, and at the core y normal to {111}. The crystal's nearest neighbours are 2.45 Å apart. An interstitial's clean site is the six nearest atoms of the clean cell. A Löwdin charge depends on its basis, and suits only a comparison of the two places.", "clean_core": {"period_ang": 8.02, "in_8.02_ang_of_line": {"rings_of_3_4_5_or_7_atoms": {"5": 3}, "atoms_without_their_four_usual_neighbours": {"As bonded to 1 As and 3 Ga": 2}}, "shortest_and_longest_bonds_ang": {"Ga–As": [2.4, 2.56], "As–As": [2.53, 2.53]}, "least_and_greatest_bond_angle_deg": [91, 124]}, "at_the_core": {"ang_from_the_core's_middle": 2.4, "side": "level with its middle", "clean_site's_Voronoi_volume_percent_over_the_crystal's": 1.7, "electron's_potential_energy_at_the_clean_site_over_the_far_atoms'_eV": -0.21, "nearest_atoms": "1 Ga + 4 As at 2.23–2.52 Å", "host_atoms_that_moved_over_0.3_bonds": 2, "Lowdin_charge_e": 0.66, "moment_added_to_the_cell_muB": 1.0, "guest's_Hirshfeld_moment_muB": 0.62, "charge_correction_eV": 0.05, "atoms": ["Ni 0.00 0.00 0.00", "Ga 1.63 -0.68 1.37", "As -1.02 -0.95 -1.90", "As 0.49 2.24 0.60", "As -1.07 -0.83 1.99", "As 2.09 -1.01 -0.99", "Ga -0.69 3.08 -1.45", "Ga -3.30 -0.10 -1.86", "Ga 0.12 -0.15 -3.94", "Ga -3.36 -0.05 2.17", "Ga -1.21 -3.31 1.92", "Ga 2.19 -3.40 -0.40", "Ga -0.71 3.20 2.50", "Ga -0.02 -0.04 4.14", "Ga -1.21 -3.38 -2.10", "As -3.08 2.36 -1.58", "As 0.48 2.29 -3.49", "As -0.10 -4.22 -0.11", "Ga 2.81 3.12 0.83", "As 2.21 -1.03 3.63", "Ga 4.33 -0.12 -0.73"]}, "in_the_perfect_crystal": {"nearest_atoms": "3 As + 3 Ga at 2.39–2.43 Å", "host_atoms_that_moved_over_0.3_bonds": 0, "Lowdin_charge_e": 0.48, "moment_added_to_the_cell_muB": 0.0, "relaxation_volume_from_the_cell's_pressure_ang3": 7.4, "atoms": ["Ni 0.00 0.00 0.00", "As -0.11 1.21 2.05", "As -0.11 1.21 -2.05", "As 1.07 -2.14 0.00", "Ga -1.34 2.02 0.00", "Ga -0.16 -1.31 -2.04", "Ga -0.16 -1.31 2.04", "As 3.33 1.18 0.00", "Ga 2.20 2.01 -2.02", "Ga 2.20 2.01 2.02", "Ga 3.37 -1.28 0.00", "Ga -3.60 -1.27 0.00", "As -3.64 1.18 0.00", "As -2.47 -2.11 -2.02", "As -2.47 -2.11 2.02"]}}, "run_times": ["r²SCAN relaxation of the host alone in the dipole's cell, with a search for lower electronic states, in our DFT code (576 atoms): 48 s on one H200.", "a search of a defect's sites and shapes, with the learned potential PET-OMat, 2 runs (576 atoms): 184 to 306 s each on 16 vCPUs (AMD EPYC, Intel Xeon).", "r²SCAN relaxation of the defect in the dipole's cell, with a search for lower electronic states, in our DFT code, 19 runs (577 atoms): 71 to 163 s each on one H200.", "r²SCAN relaxation of the defect in the dipole's cell, with a search for lower electronic states, in our DFT code (577 atoms): 69 s on one H100.", "relaxations with a learned potential, and not DFT, 13 runs (577 atoms): 6 to 43 s each on one shared H100.", "r²SCAN relaxation of the host after the guest has left, in the dipole's cell, with a search for lower electronic states, in our DFT code, 3 runs (576 atoms): 53 to 55 s each on one H200.", "HSE06 single point of the defect in the dipole's cell, with a search for lower electronic states, in our DFT code, 4 runs (577 atoms): 145 to 304 s each on one H200.", "HSE06 single point of the host alone in the dipole's cell, with a search for lower electronic states, in our DFT code (576 atoms): 93 s on one H100.", "r²SCAN relaxation of carriers that the clean core traps, in the dipole's cell, with a search for lower electronic states, in our DFT code (576 atoms): 52 s on one H200.", "r²SCAN relaxation of carriers that the clean core traps, in the dipole's cell, with a search for lower electronic states, in our DFT code (576 atoms): 54 s on one H100.", "HSE06 single point of carriers that the clean core traps, in the dipole's cell, with a search for lower electronic states, in our DFT code (576 atoms): 89 s on one H200.", "dielectric-dependent r²SCAN hybrid single point of the defect in the dipole's cell, with a search for lower electronic states, in our DFT code (577 atoms): 156 s on one H200.", "dielectric-dependent r²SCAN hybrid single point of the host alone in the dipole's cell, with a search for lower electronic states, in our DFT code (576 atoms): 113 s on one H200.", "r²SCAN relaxation of the host alone in the perfect supercell, with a search for lower electronic states, in our DFT code (576 atoms): 41 s on one H100.", "r²SCAN relaxation of the defect in the perfect supercell, with a search for lower electronic states, in our DFT code, 6 runs (577 atoms): 60 to 193 s each on one H200.", "HSE06 single point of the defect in the perfect supercell, with a search for lower electronic states, in our DFT code, 2 runs (577 atoms): 115 to 360 s each on one H200.", "HSE06 single point of the host alone in the perfect supercell, with a search for lower electronic states, in our DFT code (576 atoms): 87 s on one H200.", "dielectric-dependent r²SCAN hybrid single point of the defect in the perfect supercell, with a search for lower electronic states, in our DFT code (577 atoms): 143 s on one H200.", "dielectric-dependent r²SCAN hybrid single point of the host alone in the perfect supercell, with a search for lower electronic states, in our DFT code (576 atoms): 114 s on one H200."]}